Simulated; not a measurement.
{"conductor": "Cu (fcc)", "boundary": "Σ5 (310)[001] symmetric tilt boundary", "disorientation_deg": 36.9, "guest": "Zn", "series": ["The resistance that guests add to the Σ5 (310)[001] symmetric tilt boundary of Cu (fcc)", "The resistance that Zn adds to conductors' grain boundaries"], "method": "Landauer transmission at zero bias between two semi-infinite perfect crystals, from plane-wave PAW DFT in our DFT code, in r²SCAN, PBEsol and LAK (the meta-GGA of Lebeda, Aschebrock and Kümmel), all on one structure. The junction's potential comes from a slab of 84 atoms, with about 15 Å or more of each crystal, k-points that span 38 Å or more, a Gaussian smearing of 0.1 eV and no search for lower electronic states. Each crystal's potential comes from a bulk run of its own. The plane waves fade out smoothly around 450 eV in r²SCAN, 360 eV in PBEsol and 570 eV in LAK. The conductance per area, G, is averaged over the electrons' energies at 300 K, with the atoms at rest, and is summed over 1,853 inequivalent k-points in r²SCAN, which the program refined. With G₁ and G₂ the perfect crystals' ballistic conductances, the specific resistance is 1/G − (1/G₁ + 1/G₂)/2, a formula that takes the arriving electrons' directions to be randomised. 1 fΩ m² is 10⁻¹⁵ Ω m². Those sizes and methods are of the cell with 4.95 guests per nm². The clean boundary has the same cutoffs, in its own repeat.", "structure_found_by": "The clean boundary is flat, ordered and at 0 K. 1,189 trials on interatomic potentials, ranked by the learned potential PET-MAD, proposed its forms. r²SCAN relaxed the best in a periodic bicrystal, whose boundaries are about 12 Å apart, and this is the lowest that ended soundly, or the simplest that ties with it. It was then set between two perfect crystals at r²SCAN's lattice, which were held at the offset of that bicrystal's grains, and r²SCAN relaxed the 17 Å between them again, in a slab with about 7 Å or more of each. At 1.24 guests per nm², a learned potential proposed the guest's sites, r²SCAN relaxed 6 of them, and the lowest sound one was taken. Each denser cell starts from that site in a smaller repeat, with no new search, so it needn't be the lowest form at its coverage, and whether it would form wasn't calculated. Every cell was relaxed as a bicrystal with guests at one of its two boundaries, whose grains could part and slide, and then between perfect crystals as the clean one was. The guests are an ordered array, and not a random one. The dilute guest had no moment over 0.1 μB, so no cell has spin.", "tests": "On 15 ordered grain boundaries in 11 conductors, 25 Å of each crystal in the slab changed the resistance by at most 0.5%. Relaxing a region about 10 Å thicker around each of those boundaries changed its resistance by at most 2%. As a second code, SIESTA with TBtrans repeated 200 of our smaller ordered boundaries in PBEsol, on the same structures and by the same formula. Of those, 95 had a guest, and 183 were drawn at random. It gave no result on 2 more. Our DFT code's whole resistance differed from SIESTA's by a median 1.3%, and by at most 20%. In seven null tests, in which the guest was the host's own atom in a shaken supercell, the resistance came within 1.5% of the clean boundary's, and our margin for a real change is twice that. Without the refined run, what the guests add in the main method moved by a median 0.2% of the clean boundary's resistance, and by at most 3%, in 51 cells of 19 cases. A null test at copper's coherent twin was then 3.6% off, so without that run the margin is 7% at a boundary that reflects under a tenth.", "lab_check": "We found no usable measurement of what a known amount of an impurity adds to a boundary's resistance. On elemental metals' clean boundaries this method missed its lab check, as in earlier studies, since real polycrystals resisted up to several times as much.", "the_dilute_site": {"about": "In r²SCAN, PBEsol and RPBE, on r²SCAN's structures, scaled to each method's lattice, at a fixed length and at 0 K. A negative energy favours the boundary over the guest's lowest site in the bulk. In 20 tests, twice the area moved such an energy by about 0.04 eV on average (3 to 6% of the mean size), and by 0.2 eV at most. The lab check above isn't of these energies.", "sort": "in place of Cu", "distance_from_the_boundary's_plane_A": 0.0, "segregation_energy_eV": {"r²SCAN": -0.18, "PBEsol": -0.19, "RPBE": -0.17}}, "by_coverage": [{"guests_per_nm2": 1.24, "guests'_spacing_along_their_rows_and_between_those_A": [9.1, 8.8], "doubts": ["Some of these results are doubtful; see the notes after them."], "results": {"r²SCAN": {"specific_resistance_fOhm_m2": 0.136, "conductance_per_fOhm_m2": 0.9907, "perfect_crystal's_ballistic_conductance_per_fOhm_m2": 1.15, "percent_of_channels_reflected": 13.5, "program's_estimate_of_the_k_sum's_error_in_the_conductance_percent": 0.6}, "PBEsol": {"specific_resistance_fOhm_m2": 0.135, "conductance_per_fOhm_m2": 0.9938, "perfect_crystal's_ballistic_conductance_per_fOhm_m2": 1.15, "percent_of_channels_reflected": 13.4, "program's_estimate_of_the_k_sum's_error_in_the_conductance_percent": 0.6}, "LAK": {"specific_resistance_fOhm_m2": 0.14, "conductance_per_fOhm_m2": 0.9844, "perfect_crystal's_ballistic_conductance_per_fOhm_m2": 1.14, "percent_of_channels_reflected": 13.8, "program's_estimate_of_the_k_sum's_error_in_the_conductance_percent": 0.6}}, "clean_boundary's_specific_resistance_fOhm_m2": {"r²SCAN": 0.153, "PBEsol": 0.151, "LAK": 0.157}, "added_resistance_fOhm_m2": {"r²SCAN": -0.017, "PBEsol": -0.016, "LAK": -0.017}, "added_as_percent_of_the_clean": {"r²SCAN": -11, "PBEsol": -11, "LAK": -11}, "agreement": "All 3 methods with a value have it lower the resistance, by 11%.", "in_r²SCAN": {"guest's_neighbours_within_1.25_times_its_shortest_bonds_A": {"Cu": [2.58, 2.58, 2.66, 2.66, 2.66, 2.66, 2.84, 2.84, 2.84, 2.84, 2.84, 2.85, 2.89, 2.89]}, "widening_over_the_clean_boundary_A": 0.02, "grains'_slide_from_the_start_A": 0.0, "largest_change_in_a_distance_under_3.5_A_from_the_start_A": 0.02, "guest's_Bader_charge_e": 0.35}, "notes_on_the_results": {"doubts": ["In r²SCAN and PBEsol and LAK this cell or the clean one lacks the second, refined self-consistent run, so their difference is less sure."]}}, {"guests_per_nm2": 2.47, "guests'_spacing_along_their_rows_and_between_those_A": [6.7, 6.1], "doubts": ["Some of these results are doubtful; see the notes after them."], "results": {"r²SCAN": {"specific_resistance_fOhm_m2": 0.128, "conductance_per_fOhm_m2": 0.9978, "perfect_crystal's_ballistic_conductance_per_fOhm_m2": 1.14, "percent_of_channels_reflected": 12.8, "program's_estimate_of_the_k_sum's_error_in_the_conductance_percent": 0.6}, "PBEsol": {"specific_resistance_fOhm_m2": 0.127, "conductance_per_fOhm_m2": 1.001, "perfect_crystal's_ballistic_conductance_per_fOhm_m2": 1.15, "percent_of_channels_reflected": 12.8, "program's_estimate_of_the_k_sum's_error_in_the_conductance_percent": 0.6}, "LAK": {"specific_resistance_fOhm_m2": 0.133, "conductance_per_fOhm_m2": 0.9909, "perfect_crystal's_ballistic_conductance_per_fOhm_m2": 1.14, "percent_of_channels_reflected": 13.2, "program's_estimate_of_the_k_sum's_error_in_the_conductance_percent": 0.6}}, "clean_boundary's_specific_resistance_fOhm_m2": {"r²SCAN": 0.153, "PBEsol": 0.151, "LAK": 0.157}, "added_resistance_fOhm_m2": {"r²SCAN": -0.024, "PBEsol": -0.024, "LAK": -0.024}, "added_as_percent_of_the_clean": {"r²SCAN": -16, "PBEsol": -16, "LAK": -15}, "agreement": "All 3 methods with a value have it lower the resistance, by 15% to 16%.", "in_r²SCAN": {"guest's_neighbours_within_1.25_times_its_shortest_bonds_A": {"Cu": [2.58, 2.58, 2.65, 2.65, 2.65, 2.65, 2.83, 2.83, 2.85, 2.85, 2.85, 2.85, 2.89, 2.89]}, "widening_over_the_clean_boundary_A": 0.03, "grains'_slide_from_the_start_A": 0.0, "largest_change_in_a_distance_under_3.5_A_from_the_start_A": 0.05, "guest's_Bader_charge_e": 0.35}, "notes_on_the_results": {"doubts": ["In r²SCAN and PBEsol and LAK this cell or the clean one lacks the second, refined self-consistent run, so their difference is less sure."]}}, {"guests_per_nm2": 4.95, "guests'_spacing_along_their_rows_and_between_those_A": [3.6, 5.6], "doubts": ["Some of these results are doubtful; see the notes after them."], "results": {"r²SCAN": {"specific_resistance_fOhm_m2": 0.134, "conductance_per_fOhm_m2": 0.9931, "perfect_crystal's_ballistic_conductance_per_fOhm_m2": 1.15, "percent_of_channels_reflected": 13.3, "program's_estimate_of_the_k_sum's_error_in_the_conductance_percent": 0.4}, "PBEsol": {"specific_resistance_fOhm_m2": 0.132, "conductance_per_fOhm_m2": 0.9975, "perfect_crystal's_ballistic_conductance_per_fOhm_m2": 1.15, "percent_of_channels_reflected": 13.2, "program's_estimate_of_the_k_sum's_error_in_the_conductance_percent": 0.5}, "LAK": {"specific_resistance_fOhm_m2": 0.14, "conductance_per_fOhm_m2": 0.9853, "perfect_crystal's_ballistic_conductance_per_fOhm_m2": 1.14, "percent_of_channels_reflected": 13.7, "program's_estimate_of_the_k_sum's_error_in_the_conductance_percent": 0.5}}, "clean_boundary's_specific_resistance_fOhm_m2": {"r²SCAN": 0.153, "PBEsol": 0.151, "LAK": 0.157}, "added_resistance_fOhm_m2": {"r²SCAN": -0.019, "PBEsol": -0.019, "LAK": -0.017}, "added_as_percent_of_the_clean": {"r²SCAN": -12, "PBEsol": -13, "LAK": -11}, "agreement": "All 3 methods with a value have it lower the resistance, by 11% to 13%.", "in_r²SCAN": {"guest's_neighbours_within_1.25_times_its_shortest_bonds_A": {"Cu": [2.58, 2.58, 2.65, 2.65, 2.65, 2.65, 2.84, 2.85, 2.86, 2.86, 2.86, 2.86, 2.91, 2.91]}, "widening_over_the_clean_boundary_A": 0.1, "grains'_slide_from_the_start_A": 0.0, "largest_change_in_a_distance_under_3.5_A_from_the_start_A": 0.04, "guest's_Bader_charge_e": 0.35}, "notes_on_the_results": {"doubts": ["In r²SCAN and PBEsol and LAK this cell or the clean one lacks the second, refined self-consistent run, so their difference is less sure."]}}], "the_boundary": {"about": "In r²SCAN, for the clean boundary in the periodic bicrystal. A bond joins atoms within 3.05 Å. An atom is disturbed if its neighbours lie, as a root mean square, over a tenth of the shortest bond from their places in either grain.", "lattice_constants_A": [3.576, 3.576, 3.576], "energy_J_m2": 0.972, "excess_volume_A3_per_A2": 0.33, "repeat's_area_A2": 20.2, "the_boundary's_plane_is": "a mirror", "disturbed_atoms_per_nm2": 29.7, "net_bonds_missing_per_nm2": 14.8, "shortest_distances_A": {"bicrystal": {"Cu–Cu": 2.29}, "bulk": {"Cu–Cu": 2.53}}}, "structure_at_4.95_guests_per_nm2": {"guest's_place_among_the_atoms_between_counted_from_0": 14, "repeat_in_the_plane_A": [[3.5757, 0.0, 0.0], [0.0, 5.6536, 0.0]], "lower_crystal": {"fills_the_heights_below_A": 2.967, "vectors_A": [[-3.5757, 0.0, 0.0], [0.0, -5.6536, 0.0], [1.7878, -1.6961, 0.5654]], "atoms_A": [["Cu", 0.895, 0.853, 5.511]]}, "atoms_between_A": [["Cu", 0.895, 1.985, 3.247], ["Cu", 2.683, 0.288, 3.807], ["Cu", 0.895, 4.242, 4.376], ["Cu", 2.683, 2.547, 4.944], ["Cu", 0.895, 0.851, 5.502], ["Cu", 2.683, 4.813, 6.061], ["Cu", 0.895, 3.111, 6.631], ["Cu", 2.683, 1.412, 7.203], ["Cu", 0.895, 5.371, 7.763], ["Cu", 2.683, 3.694, 8.309], ["Cu", 0.895, 1.955, 8.885], ["Cu", 2.683, 0.288, 9.489], ["Cu", 0.895, 4.245, 10.034], ["Cu", 2.683, 2.528, 10.456], ["Zn", 0.895, 0.952, 11.618], ["Cu", 2.683, 4.745, 11.62], ["Cu", 2.683, 2.527, 12.783], ["Cu", 0.895, 4.244, 13.206], ["Cu", 2.683, 0.287, 13.751], ["Cu", 0.895, 1.954, 14.355], ["Cu", 2.683, 3.693, 14.93], ["Cu", 0.895, 5.37, 15.477], ["Cu", 2.683, 1.411, 16.037], ["Cu", 0.895, 3.111, 16.608], ["Cu", 2.683, 4.812, 17.179], ["Cu", 0.895, 0.85, 17.738], ["Cu", 2.683, 2.547, 18.296], ["Cu", 0.895, 4.242, 18.864], ["Cu", 2.683, 0.288, 19.433], ["Cu", 0.895, 1.985, 19.993]], "upper_crystal": {"fills_the_heights_above_A": 20.272, "vectors_A": [[3.5757, 0.0, 0.0], [0.0, 5.6536, 0.0], [-1.7878, 1.6961, 0.5654]], "atoms_A": [["Cu", 2.683, 4.81, 17.163]]}}, "run_times": ["r²SCAN relaxation between two leads, in our DFT code (54 atoms): 11 s on one H200.", "r²SCAN relaxation of a bicrystal and its third vector, in our DFT code, 2 runs (80 to 160 atoms): 59 to 136 s each on 32 vCPUs (AMD EPYC).", "r²SCAN relaxation of a bicrystal and its third vector, in our DFT code, 2 runs (80 to 160 atoms): 12 s each on one H200.", "r²SCAN relaxation between two leads, in our DFT code, 3 runs (54 to 216 atoms): 40 to 1,800 s each on 32 vCPUs (AMD EPYC, Intel Xeon).", "r²SCAN transmission in our DFT code, 2 runs (84 to 336 atoms): 52 to 412 s each on one H100.", "PBEsol transmission in our DFT code (336 atoms): 464 s on one H100.", "LAK transmission in our DFT code (336 atoms): 524 s on one H100.", "PBEsol transmission in our DFT code, 3 runs (84 to 168 atoms): 1,205 to 3,748 s each on 32 vCPUs (AMD EPYC 9755, Intel Xeon).", "LAK transmission in our DFT code, 3 runs (84 to 168 atoms): 1,489 to 3,727 s each on 32 vCPUs (AMD EPYC, AMD EPYC 9755, Intel Xeon).", "r²SCAN transmission in our DFT code, 2 runs (84 to 168 atoms): 1,372 to 2,775 s each on 32 vCPUs (AMD EPYC 9755, Intel Xeon).", "r²SCAN relaxation of a bicrystal and its third vector, in our DFT code, 2 runs (40 atoms): 17 to 85 s each on 16 vCPUs (AMD EPYC, Intel Xeon)."]}